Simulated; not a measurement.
{"formula": "Zr3GeN", "space_group": "Cmcm", "property": "electric field gradients and quadrupole couplings", "method": {"name": "r²SCAN", "program": "dft", "known_error": "In our tests on 74 crystals, 83 quadrupole couplings of various elements lay typically 10% from the measured ones, and within 25% four times in five, though small ones can be far off."}, "notes": ["The gradients are for atoms at rest. Vzz is the tensor's principal value of largest size. A coupling is the size of eQVzz/h, for the isotope's tabulated quadrupole moment Q (Stone, IAEA, INDC(NDS)-0833, 2021). A site's number counts its element's sites in the structure's order."], "caution": "Some of these results are doubtful; see the notes after them.", "structure": {"cell": {"a": 3.501, "b": 11.17, "c": 8.637}, "sites": [["Zr", "4c", 0, 0.0583, 0.25], ["Zr", "8f", 0, 0.3706, 0.052], ["Ge", "4c", 0, 0.7475, 0.25], ["N", "4a", 0, 0, 0]], "relaxed_in": "r²SCAN", "starting_structure": "a calculated one from the Alexandria database"}, "values": {"sites": {"Zr1": {"Vzz_1e21_V_per_m2": 11.3, "asymmetry": 0.36, "isotope": "91Zr", "quadrupole_coupling_size_MHz": 48.1, "highest_NQR_line_MHz": 14.1}, "Zr2": {"Vzz_1e21_V_per_m2": 2.05, "asymmetry": 0.19, "isotope": "91Zr", "quadrupole_coupling_size_MHz": 8.71, "highest_NQR_line_MHz": 2.6}, "Ge": {"Vzz_1e21_V_per_m2": -2.04, "asymmetry": 0.68, "isotope": "73Ge", "quadrupole_coupling_size_MHz": 9.65, "highest_NQR_line_MHz": 1.55}, "N": {"Vzz_1e21_V_per_m2": -1.19, "asymmetry": 0.97, "isotope": "14N", "quadrupole_coupling_size_MHz": 0.587, "highest_NQR_line_MHz": 0.583}}}, "ground_state": {"method": "r²SCAN", "program": "dft", "energy_above_hull_meV_per_atom": 0, "magnetic_order": "none"}, "notes_on_the_results": {"notes": ["By Löwdin's projections, N's p orbital along the axis of Vzz holds 1.42 electrons, and the two across it 1.38 each on average. These counts move charge from anions to cations, so they compare only between sites with like neighbours, and to about 0.03 electron. In our tests an imbalance of under 0.2 electron followed the gradient poorly.", "At Zr1, Zr2 and Ge, a coarser mesh of k-points may change the gradient by up to a quarter, or by 0.04 × 10²¹ V/m² where it is small.", "Where the asymmetry is near 1, Vzz's sign and axis say little."]}, "run_times": {"this_property": ["r²SCAN single point with electric field gradients, 2 runs (10 atoms): 11 s (1,080 k-points) and 20 s (2,304 k-points) on 16 vCPUs (AMD EPYC).", "r²SCAN single point (10 atoms, 576 k-points): 21 s on 4 vCPUs (AMD EPYC).", "Together these used 9.7 vCPU-minutes."]}}